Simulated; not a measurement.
{"material": "amorphous Hf₇₃Sr₁₈La₉ oxide", "family": "amorphous high-κ oxides", "design": {"base": "Hf", "second": "La", "second_percent": 9, "third": "Sr", "third_percent": 18, "fourth": null, "fourth_percent": 0, "nitrogen": 0}, "nominal_atomic_percent": {"Hf": 26.31, "La": 3.24, "O": 63.96, "Sr": 6.49}, "method": "One cell of this glass, which learned potentials quenched from the melt and DFT then relaxed. One cell's values scatter about the glass's. Springs kept the hot anions from pairing. So fast a quench leaves more disorder than a real glass has, and the composition may really crystallise or unmix. VASP then calculated the cells in r²SCAN+rVV10 at one k-point, without spin. A cell counts as relaxed if no force is over 0.15 eV/Å. A learned potential proposes how the ions follow a strain or a field, and directions in which it slides are pinned. That can leave one cell's modulus a fifth too high. The moduli are Voigt's averages, an upper bound. Neighbours are counted within 1.32 times the cation's usual distance to its three nearest anions, and their means are over the cations. The mean bond length averages each kind of bond's median. The formation energy is from the elements' crystals and molecules, whose runs had their own cutoff and k-meshes, with no correction. The electrons' responses are plain r²SCAN's. The spectrum is of independent electrons on a finer mesh, with the empty bands raised by HSE06's shift. Tauc's line is fitted where α is 30,000 to 200,000 per cm, and no gap is given where it ends well below the cells' lowest transitions. The index is at 633 nm, from ε∞ in a finite field, with that spectrum's dispersion.", "check_against_measurements": {"summary": "Against measurements on dense films and bulk glasses of oxides and oxynitrides, this method's mean error, and its root-mean-square error in a change, were: density 1% low and 5% (45 cases); Young's modulus 18% low and 21% (29 cases); index 1% high and 3% (34 cases); dielectric constant κ 3% low and 37% (76 cases); Tauc gap 13% low and 23% (31 cases, and 1 with no value). Over amorphous materials of all sorts, they were 1% high and 2% for 50 bond lengths, and 1% high and 13% for 53 coordination numbers. No formation energy or thermal conductivity was compared.", "properties": {"density": {"bar": "met", "least_change_taken_as_resolved": "12%"}, "Young's modulus": {"bar": "missed, with an error in a change of 21% (23% among films), against a bar of 11% and 64% for predicting no change", "least_change_taken_as_resolved": "26%"}, "refractive index": {"bar": "missed, with an error in a change of 4.1% among films, against a bar of 3.5% and 19% for predicting no change", "least_change_taken_as_resolved": "7%"}, "dielectric constant κ": {"bar": "missed, with an error in a change of 37% (45% among films), against a bar of 15% and 90% for predicting no change", "least_change_taken_as_resolved": "57%"}, "Tauc gap": {"bar": "missed, with an error in a change of 23%, against a bar of 9% and 39% for predicting no change", "least_change_taken_as_resolved": "26%"}, "mean bond length": {"bar": "missed, with an error in a change of 2.7% among films, against a bar of 2% and 22% for predicting no change", "least_change_taken_as_resolved": "4%"}, "mean coordination number": {"bar": "missed, with an error in a change of 13% (15% among films), against a bar of 10% and 69% for predicting no change", "least_change_taken_as_resolved": "17%"}}}, "atoms_in_the_cell": {"Hf": 26, "La": 4, "O": 65, "Sr": 7}, "density_g_per_cm3": 7.889, "youngs_modulus_gpa": 95.382, "mean_coordination": 6.162, "mean_bond_length_angstrom": 2.218, "formation_energy_ev_per_atom": -3.676, "static_dielectric_constant": 16.369, "refractive_index": 1.986, "tauc_gap_ev": 5.627, "bulk_modulus_gpa": 75.217, "shear_modulus_gpa": 37.008, "electronic_dielectric_constant": 3.837, "hse06_gap_between_levels_at_gamma_ev": 5.569, "failures": [], "structure_from_the_learned_potential": {"cubic_cell_side_angstrom": 11.354, "positions_angstrom": {"Hf": [[5.075, 3.123, 3.121], [3.773, 1.8, 5.62], [7.246, 2.421, 9.004], [1.748, 9.103, 4.956], [4.786, 10.074, 5.576], [1.993, 4.201, 6.898], [7.053, 1.04, 5.954], [2.657, 5.461, 0.991], [7.105, 10.587, 3.345], [5.9, 4.86, 10.797], [1.242, 10.922, 10.129], [0.839, 6.579, 9.763], [11.23, 9.24, 7.572], [5.026, 10.79, 8.762], [3.605, 8.572, 0.413], [11.18, 6.537, 6.026], [6.593, 8.456, 10.385], [10.135, 3.115, 6.877], [10.665, 5.583, 1.098], [5.723, 0.481, 0.411], [5.351, 4.42, 6.993], [8.808, 11.061, 8.463], [7.023, 7.228, 1.956], [0.551, 10.151, 1.819], [9.998, 8.065, 3.28], [3.244, 11.304, 2.898]], "La": [[7.974, 5.241, 4.644], [10.433, 0.331, 5.02], [3.345, 2.489, 9.733], [1.177, 3.249, 3.527]], "O": [[10.9, 10.872, 8.867], [6.763, 5.784, 6.665], [5.111, 10.216, 3.495], [6.818, 10.296, 5.454], [1.92, 2.57, 5.555], [5.465, 2.248, 1.353], [3.084, 11.117, 4.989], [3.932, 4.443, 11.07], [9.086, 1.284, 6.866], [5.623, 8.372, 0.938], [10.583, 10.036, 3.378], [7.336, 3.463, 10.777], [5.37, 1.383, 9.898], [10.208, 7.487, 7.628], [6.327, 10.498, 10.359], [4.605, 3.776, 5.134], [10.334, 6.423, 10.543], [2.62, 7.019, 10.702], [6.762, 2.823, 6.859], [1.262, 7.976, 6.677], [9.415, 7.185, 5.037], [3.651, 5.517, 7.015], [11.055, 10.935, 0.226], [5.277, 9.254, 7.431], [1.076, 5.695, 8.041], [8.958, 3.478, 8.551], [6.403, 6.757, 3.82], [9.795, 5.01, 6.415], [0.781, 8.658, 9.375], [0.474, 3.09, 7.858], [3.08, 11.148, 9.133], [6.944, 0.371, 7.976], [3.371, 7.12, 1.811], [7.284, 0.147, 1.584], [4.765, 0.411, 6.82], [1.023, 4.987, 11.062], [1.434, 1.495, 10.452], [8.144, 9.18, 9.058], [8.635, 1.132, 9.872], [1.169, 5.106, 5.322], [2.223, 9.51, 2.986], [3.564, 4.418, 2.542], [8.074, 8.889, 3.025], [10.111, 3.75, 1.074], [4.501, 8.846, 9.937], [0.426, 7.688, 4.32], [10.558, 2.681, 4.903], [1.967, 9.755, 0.289], [6.975, 3.632, 3.41], [11.071, 8.151, 1.536], [5.66, 3.912, 8.918], [9.498, 10.023, 6.76], [9.126, 6.342, 2.375], [6.4, 6.515, 9.742], [8.016, 7.927, 0.286], [0.941, 5.298, 2.238], [3.591, 8.437, 5.43], [3.39, 1.904, 3.471], [0.736, 10.391, 6.087], [4.133, 10.907, 1.07], [1.291, 0.568, 2.569], [8.222, 0.689, 4.238], [5.616, 1.42, 4.552], [3.589, 2.894, 7.446], [6.394, 5.513, 1.23]], "Sr": [[9.932, 8.897, 10.834], [4.006, 6.335, 4.126], [3.442, 7.677, 7.997], [8.108, 2.559, 1.639], [8.641, 5.836, 8.652], [10.668, 2.6, 10.314], [7.733, 8.325, 6.574]]}}, "structure_relaxed_by_dft": {"cubic_cell_side_angstrom": 11.297, "positions_angstrom": {"Hf": [[5.053, 3.128, 3.073], [3.748, 1.78, 5.571], [7.204, 2.412, 8.943], [1.762, 9.082, 4.941], [4.782, 10.025, 5.541], [2.005, 4.18, 6.822], [7.06, 1.055, 5.881], [2.637, 5.465, 0.974], [7.081, 10.516, 3.31], [5.841, 4.804, 10.748], [1.215, 10.867, 10.094], [0.814, 6.572, 9.695], [11.184, 9.225, 7.542], [4.982, 10.753, 8.713], [3.586, 8.568, 0.455], [11.159, 6.515, 6.018], [6.536, 8.397, 10.337], [10.117, 3.101, 6.859], [10.612, 5.563, 1.092], [5.714, 0.486, 0.376], [5.342, 4.397, 6.941], [8.742, 10.992, 8.417], [6.961, 7.148, 1.959], [0.516, 10.085, 1.826], [9.933, 7.994, 3.281], [3.227, 11.244, 2.866]], "La": [[7.964, 5.176, 4.645], [10.425, 0.362, 4.969], [3.267, 2.475, 9.67], [1.164, 3.219, 3.436]], "O": [[10.82, 10.849, 8.836], [6.763, 5.761, 6.665], [5.079, 10.169, 3.456], [6.806, 10.255, 5.408], [1.894, 2.546, 5.495], [5.455, 2.254, 1.309], [3.065, 11.046, 4.943], [3.873, 4.403, 10.993], [9.068, 1.276, 6.825], [5.612, 8.358, 0.954], [10.483, 9.969, 3.375], [7.329, 3.456, 10.722], [5.322, 1.375, 9.813], [10.213, 7.442, 7.657], [6.323, 10.449, 10.275], [4.586, 3.756, 5.08], [10.259, 6.395, 10.489], [2.585, 7.016, 10.67], [6.773, 2.839, 6.778], [1.29, 7.964, 6.66], [9.377, 7.145, 5.05], [3.648, 5.507, 6.925], [10.954, 10.885, 0.247], [5.28, 9.205, 7.395], [1.106, 5.672, 7.981], [8.931, 3.457, 8.505], [6.363, 6.701, 3.84], [9.783, 4.996, 6.428], [0.792, 8.662, 9.352], [0.523, 3.064, 7.837], [3.023, 11.119, 9.078], [6.908, 0.396, 7.903], [3.388, 7.094, 1.826], [7.26, 0.126, 1.551], [4.714, 0.399, 6.788], [0.997, 4.98, 10.995], [1.418, 1.499, 10.487], [8.097, 9.091, 9.005], [8.569, 1.12, 9.836], [1.189, 5.105, 5.254], [2.214, 9.451, 2.947], [3.516, 4.391, 2.514], [8.018, 8.804, 2.989], [10.121, 3.7, 1.146], [4.457, 8.844, 9.91], [0.433, 7.667, 4.315], [10.48, 2.721, 4.854], [1.939, 9.734, 0.312], [6.968, 3.576, 3.411], [11.002, 8.074, 1.531], [5.633, 3.882, 8.863], [9.452, 9.969, 6.723], [9.063, 6.259, 2.404], [6.267, 6.475, 9.691], [7.964, 7.772, 0.258], [0.942, 5.31, 2.228], [3.593, 8.392, 5.397], [3.381, 1.896, 3.41], [0.753, 10.378, 6.075], [4.118, 10.849, 1.036], [1.23, 0.562, 2.63], [8.209, 0.69, 4.169], [5.585, 1.395, 4.508], [3.599, 2.89, 7.372], [6.27, 5.437, 1.265]], "Sr": [[9.845, 8.843, 10.785], [3.931, 6.268, 4.154], [3.46, 7.622, 7.986], [8.103, 2.512, 1.652], [8.58, 5.819, 8.645], [10.593, 2.584, 10.285], [7.683, 8.264, 6.527]]}}, "run_times": ["melt and quench on the learned potential PET-MAD-S 1.6 (with VASP's single points, to correct its pressure), 6 runs (100 to 102 atoms): 7,534 to 17,167 s each on 4 vCPUs (AMD EPYC, Intel Xeon).", "r²SCAN+rVV10 relaxation in VASP, 6 runs (100 to 102 atoms): 457 to 2,252 s each on 16 vCPUs (AMD EPYC).", "r²SCAN response to a field in VASP, 4 runs (100 to 102 atoms): 1,398 to 3,715 s each on 16 vCPUs (AMD EPYC, Intel Xeon).", "r²SCAN+rVV10 force constants in VASP, 4 runs (100 to 102 atoms): 951 to 1,701 s each on 16 vCPUs (AMD EPYC).", "r²SCAN+rVV10 elastic constants in VASP, 6 runs (100 to 102 atoms): 1,255 to 2,387 s each on 16 vCPUs (AMD EPYC, Intel Xeon).", "HSE06 levels in VASP, 4 runs (100 to 102 atoms): 287 to 465 s each on 16 vCPUs (AMD EPYC, Intel Xeon).", "r²SCAN optical spectrum in VASP, 4 runs (100 to 102 atoms): 614 to 1,346 s each on 16 vCPUs (AMD EPYC, Intel Xeon)."]}